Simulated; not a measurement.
{"formula": "La2CuGa3Al4", "space_group": "P-4m2", "property": "Bader charges", "method": {"name": "r²SCAN, with Bader's analysis of the density", "program": "our DFT code", "known_error": "In our tests on over 100 crystals, our DFT code's and VASP's mean charges of an element differed by 0.01 e in the median, and by about 0.3 e at most, in perchlorates, where our DFT code's match a calculation with all the electrons."}, "notes": ["Sites are numbered by element in the order of the structure's list, and are given only where an element's atoms differ by 0.05 e or more.", "A Bader charge is not an oxidation state: in a salt it's usually smaller, and in an alloy it also counts how the atoms share the space.", "Our own script averages the atoms' charges, and gives any maximum of the density on a bond between two like atoms of a non-metal or metalloid to those atoms.", "Electrons between the atoms, as in an electride, count as an atom's unless the density has a maximum there."], "structure": {"cell": {"a": 4.318, "c": 10.651}, "sites": [["La", "2g", 0, 0.5, 0.2437], ["Cu", "1a", 0, 0, 0], ["Ga", "1b", 0.5, 0.5, 0], ["Ga", "2g", 0, 0.5, 0.6396], ["Al", "1c", 0.5, 0.5, 0.5], ["Al", "1d", 0, 0, 0.5], ["Al", "2g", 0, 0.5, 0.8776]], "relaxed_in": "r²SCAN", "starting_structure": "a calculated one from the Alexandria database"}, "values": {"mean_charges_e": {"La": 1.4, "Cu": -1.25, "Ga": -1.88, "Al": 1.03}, "charges_of_unlike_sites_e": {"Ga1": -1.49, "Ga2": -2.08, "Al1": 0.99, "Al2": 0.99, "Al3": 1.06}, "mean_basin_volumes_Å3": {"La": 23.0, "Cu": 21.1, "Ga": 27.2, "Al": 12.4}}, "ground_state": {"method": "r²SCAN", "program": "our DFT code", "energy_above_hull_meV_per_atom": 36, "magnetic_order": "none"}, "run_times": {"this_property": ["Our DFT code, r²SCAN single point with Bader charges (10 atoms, 432 k-points): 41 s on 4 vCPUs (AMD EPYC)."]}}